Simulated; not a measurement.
{"formula": "MnNi6In", "space_group": "P4/mmm", "property": "magnetic moments under pressure", "method": {"name": "r²SCAN, from cells of slightly less and more volume with the shape and atoms relaxed, at 0 K", "program": "dft", "known_error": "In our tests of r²SCAN on three strongly magnetic metals, the net moment's fall with pressure was within 12% of the measured one in two of them, but three times too small in YFe₂, and in 29 crystals whose d ln m/d ln V was 1 or more, another meta-GGA found no magnetic order in half, and typically differed by a factor of two in the rest."}, "notes": ["The remaining notes are on the crystal's structure and ground state.", "r²SCAN can give a metal moments that are too large, or that the real one lacks, and can choose the wrong order."], "structure": {"cell": {"a": 3.638, "c": 7.202}, "sites": [["Mn", "1a", 0, 0, 0], ["Ni", "1c", 0.5, 0.5, 0], ["Ni", "1d", 0.5, 0.5, 0.5], ["Ni", "4i", 0, 0.5, 0.2373], ["In", "1b", 0, 0, 0.5]], "relaxed_in": "r²SCAN", "starting_structure": "a calculated one from the Alexandria database"}, "values": {"log_moment_slope_with_log_volume": 0.89, "hydrostatic_bulk_modulus_GPa": 176}, "ground_state": {"method": "r²SCAN", "program": "dft", "energy_above_hull_meV_per_atom": 45, "magnetic_order": "ferromagnetic"}, "notes_on_the_results": {"notes": ["With 2% less and more volume (steps of 0.02 in ln V), and the shape and atoms relaxed, in the same magnetic order, the pressure changes by +3.67 and −3.35 GPa, which is a bulk modulus of 176 GPa. Each 1% of volume changes a by 0.33% and c by 0.33%.", "The integral of the spin density's size, which is 1.00 μB per atom, changes by −1.88% when squeezed and by +1.69% when stretched, so d ln m/d ln V is 0.89. The net moment changes by −0.114 and +0.098 μB per formula unit."]}, "run_times": {"this_property": ["r²SCAN relaxation in a fixed cell, 5 runs (8 atoms, 968 k-points, spin-polarised): from 11 s (1 step) to 27 s (3 steps) on 16 vCPUs (Intel Xeon), summing to 85 s."]}}